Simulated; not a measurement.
{"material": "amorphous SiO₂/largely crystalline HfO₂ with an oxide layer of Y, at 3.6×10¹⁴ cations/cm²", "family": "thinner and thicker dipole layers between amorphous silica and largely crystalline hafnia", "design": {"dopant": "Y", "codopant": null, "share": 50, "cations": 4}, "added_cations_1e14_per_cm2": {"Y": 3.63}, "method": "Learned potentials made this structure. NEP89 quenched the two films, and PET-MAD relaxed them, and then, with every mass set to 25 u, melted the middle of the stack at 5000 K, held it at 3200 K for 4.5 ps, cooled it to 1400 K in 9 ps and then to 100 K, and relaxed it. r²SCAN at 500 eV (PAW, Γ point, dipole correction) then relaxed it for up to 12 steps, towards 0.12 eV/Å. Atoms tagged 0 stayed where the potentials put them, and those tagged 2 moved as one body. The undoped stacks' and crystalline oxides' values were calculated beforehand in the DFT code, with the same PAW files. A threshold shift is the vacuum step of a blank, which is the same stack with a layer of HfO₂, less this stack's. The blank's layer has as many cations as this one. What HSE06 adds to the blank is taken from a blank with eight. No cell was tested for whether bonds still join the silica to the hafnia.", "check_against_measurements": "At this dose the method failed its check. With La, Al and Y, mean shifts from the blank were 0.165 V off, where predicting no shift gives 0.166, though the three came out in the measured order. From the stack with no layer, which wasn't the check's zero, they were 0.05 V off. The measured values were interpolated or scaled from other doses, and the other elements and quantities are unchecked at this one. Measured with Y alone, in other stacks: −0.14 V for 0.1 nm of its oxide, and −0.22 V for 0.7 nm (Zheng et al., IEEE Transactions on Electron Devices, 2022).", "limits": "There is no silicon channel, gate metal or fixed charge, and the layer was put at the interface by hand. The potentials have no explicit long-range electrostatics. PET-MAD's energies favour large dipoles more than r²SCAN's do, so it probably exaggerates differences between layers. The slab's free faces can set its gap. The melt's height is fixed by an assumed volume for each oxide, which the added thickness mostly repeats.", "note": "This is one small glass. Its step scatters from glass to glass by 0.6 to 1.2 V, depending on the layer, so only the mean of many is a prediction. A state's shares are as the DFT code divides it among the atoms, and another division would give other shares.", "zero_of_the_shifts": "The blank only adds HfO₂ to HfO₂, which should shift nothing, yet its vacuum step lies 0.21 ± 0.05 V from that of the stack with no layer, for an unknown cause. So the zero of these shifts is unsure by about that much, and those from the blank were mostly more negative than the measured ones. This layer's mean shift is negative from the blank and positive from the stack with no layer, so the calculation doesn't show which way it moves a threshold.", "threshold_shift_of_all_cells_V": {"mean": -0.165, "standard_error": 0.071, "cells": 128, "mean_from_the_stack_with_no_layer": 0.048}, "r2SCAN": {"vacuum_step_hafnia_less_silica_eV": 0.136, "slab_gap_eV": 3.701, "highest_filled_state_shares": {"Si": 0.0, "O": 0.96, "Hf": 0.04, "Y": 0.0}, "lowest_empty_state_shares": {"Si": 0.05, "O": 0.41, "Hf": 0.28, "Y": 0.26}, "threshold_shift_V": -1.96, "largest_force_left_eV_per_angstrom": 0.106, "dopants": {"Y": {"effective_coordination_number": 4.84, "oxygen_bond_angstrom": 2.232, "share_of_its_oxygens_on_Si": 0.74, "share_of_its_oxygens_on_Hf": 0.53}}, "Si_O_Si_bridges": 38, "oxygens_on_one_Si": 20, "O_O_bonds": 0}, "structure_from_the_learned_potentials": {"cell_angstrom": [10.5, 10.5, 28.0], "elements": "Si O Si O O O O O O Si O O Si O O O Si O O O Si O O O Si O O O O O Si O Si Si Si Si Si Si O O O O O Si Si O O O Si O O Si O Si Si O O Si O Si O O O O Si O O O O O Si O O Hf O O O O O O O O Hf Hf O Hf O O Hf O O O O O O O O O Hf Hf Hf Hf Hf Hf Hf O Hf O O O O O Hf Hf Hf Hf O O O Hf O O O Hf O O O Hf O O O O O Hf Hf O O O O Hf O Hf O O O Y O O O Y Y Y O O", "tags": "0010100110000100011111110000010100001110001101101101011001100100011011102112212211121121212121122212121112211112112122112222112222121221121212211111111111", "positions_angstrom": [[4.132, 8.754, 6.024], [2.688, 8.373, 5.323], [1.828, 0.081, 12.292], [7.721, 10.191, 6.386], [7.937, 9.903, 11.593], [3.812, 10.216, 6.632], [1.936, 1.716, 6.143], [3.757, 3.057, 10.151], [5.779, 7.268, 12.017], [5.612, 3.394, 6.736], [0.353, 2.418, 8.233], [10.269, 0.332, 6.739], [8.254, 7.881, 8.56], [8.963, 2.591, 10.365], [8.756, 3.938, 7.995], [3.432, 5.638, 8.443], [9.342, 2.672, 8.826], [2.629, 0.841, 11.068], [0.875, 6.769, 12.836], [6.238, 3.216, 10.978], [4.466, 6.621, 11.254], [5.094, 5.333, 10.437], [6.698, 4.993, 13.174], [1.35, 6.803, 10.178], [0.407, 1.832, 6.694], [3.043, 1.366, 8.412], [9.001, 9.326, 8.543], [4.945, 4.82, 6.313], [0.233, 7.231, 5.644], [1.992, 8.943, 11.956], [9.237, 6.753, 6.083], [3.743, 7.499, 10.062], [8.638, 3.799, 6.368], [2.546, 6.866, 9.068], [3.883, 5.871, 6.888], [1.753, 7.31, 6.17], [1.002, 7.702, 11.51], [6.048, 3.508, 12.616], [3.521, 9.932, 16.467], [9.83, 2.774, 5.867], [2.514, 5.866, 5.992], [5.71, 3.415, 8.341], [1.135, 3.904, 14.433], [5.817, 6.468, 16.986], [7.04, 8.724, 6.167], [4.581, 3.319, 13.163], [1.13, 8.505, 14.742], [8.46, 1.379, 8.348], [5.129, 3.833, 9.864], [8.832, 9.321, 14.431], [4.424, 7.41, 6.913], [8.494, 8.378, 11.37], [5.634, 8.903, 5.362], [6.804, 6.678, 13.125], [10.305, 3.748, 15.29], [9.16, 6.843, 7.706], [8.917, 5.226, 5.655], [3.644, 1.422, 9.935], [7.883, 7.594, 10.074], [3.354, 1.25, 6.844], [6.888, 8.104, 7.688], [10.088, 8.427, 11.211], [7.098, 3.296, 6.071], [4.581, 2.198, 6.332], [8.854, 0.055, 7.498], [3.96, 8.626, 14.252], [7.174, 2.5, 13.28], [1.863, 7.658, 7.79], [8.275, 7.206, 12.527], [3.488, 6.295, 12.486], [4.685, 9.094, 15.596], [8.114, 7.74, 5.42], [9.282, 1.502, 22.623], [6.648, 1.156, 17.316], [2.567, 6.405, 15.915], [6.473, 1.499, 22.673], [9.283, 5.004, 22.621], [0.135, 1.806, 18.644], [1.543, 3.25, 20.862], [4.038, 8.5, 22.624], [6.036, 9.983, 15.53], [8.085, 1.448, 18.99], [2.512, 6.497, 17.936], [0.077, 10.248, 22.25], [0.603, 6.666, 18.189], [1.797, 2.792, 17.838], [4.033, 1.506, 22.619], [8.395, 5.028, 18.946], [7.911, 1.501, 21.15], [2.805, 1.376, 18.899], [4.074, 6.75, 20.664], [2.933, 8.377, 18.892], [9.289, 8.502, 22.624], [3.296, 3.389, 16.505], [6.938, 7.273, 14.605], [4.03, 5.004, 22.625], [6.472, 5.0, 22.674], [4.068, 3.257, 20.664], [5.014, 3.765, 17.296], [5.327, 6.751, 22.25], [7.71, 8.735, 16.014], [2.662, 5.002, 21.148], [1.629, 10.167, 15.772], [9.143, 3.199, 18.502], [7.477, 3.625, 15.117], [6.793, 3.251, 20.86], [0.08, 6.751, 22.246], [5.846, 2.467, 15.816], [8.339, 10.444, 16.938], [4.936, 7.722, 16.435], [5.511, 2.324, 18.444], [9.319, 3.25, 20.666], [2.592, 7.19, 14.1], [3.822, 10.148, 18.612], [7.91, 5.001, 21.15], [9.62, 10.419, 18.548], [9.322, 10.249, 20.666], [1.224, 5.001, 22.671], [5.677, 10.116, 18.153], [9.166, 6.847, 18.374], [1.223, 1.5, 22.677], [6.48, 8.502, 22.676], [6.797, 10.25, 20.858], [5.323, 3.251, 22.248], [9.327, 2.473, 14.826], [5.145, 0.818, 10.004], [6.798, 6.752, 20.863], [5.33, 10.249, 22.248], [1.546, 10.251, 20.862], [4.073, 10.248, 20.667], [9.307, 7.564, 16.424], [9.323, 6.752, 20.664], [0.051, 3.779, 16.955], [2.666, 8.502, 21.15], [2.659, 1.501, 21.151], [0.644, 9.829, 17.419], [6.218, 5.096, 16.11], [1.549, 6.753, 20.856], [2.387, 4.632, 18.74], [0.073, 3.25, 22.25], [4.752, 5.734, 17.98], [7.915, 8.501, 21.151], [1.23, 8.499, 22.673], [8.664, 8.651, 19.03], [2.441, 0.52, 13.764], [7.2, 1.175, 10.383], [1.574, 1.627, 16.095], [7.913, 2.983, 16.968], [7.134, 7.198, 17.503], [9.793, 7.209, 14.38], [8.972, 0.712, 13.421], [2.884, 2.66, 14.44], [0.276, 0.502, 12.424], [9.17, 4.948, 15.007]]}, "structure_after_r2SCAN": {"cell_angstrom": [10.5, 10.5, 28.0], "elements": "Si O Si O O O O O O Si O O Si O O O Si O O O Si O O O Si O O O O O Si O Si Si Si Si Si Si O O O O O Si Si O O O Si O O Si O Si Si O O Si O Si O O O O Si O O O O O Si O O Hf O O O O O O O O Hf Hf O Hf O O Hf O O O O O O O O O Hf Hf Hf Hf Hf Hf Hf O Hf O O O O O Hf Hf Hf Hf O O O Hf O O O Hf O O O Hf O O O O O Hf Hf O O O O Hf O Hf O O O Y O O O Y Y Y O O", "tags": "0010100110000100011111110000010100001110001101101101011001100100011011102112212211121121212121122212121112211112112122112222112222121221121212211111111111", "positions_angstrom": [[4.132, 8.754, 6.024], [2.688, 8.373, 5.323], [1.904, -0.051, 12.176], [7.721, 10.191, 6.386], [7.992, 9.821, 11.592], [3.812, 10.216, 6.632], [1.936, 1.716, 6.143], [3.795, 3.043, 10.159], [5.843, 7.186, 11.986], [5.612, 3.394, 6.736], [0.353, 2.418, 8.233], [10.269, 0.332, 6.739], [8.254, 7.881, 8.56], [8.997, 2.574, 10.364], [8.756, 3.938, 7.995], [3.432, 5.638, 8.443], [9.342, 2.672, 8.826], [2.674, 0.776, 10.987], [0.972, 6.628, 12.729], [6.307, 3.207, 10.885], [4.54, 6.573, 11.174], [5.187, 5.342, 10.309], [6.833, 4.874, 13.059], [1.348, 6.704, 10.123], [0.407, 1.832, 6.694], [3.043, 1.366, 8.412], [9.001, 9.326, 8.543], [4.945, 4.82, 6.313], [0.233, 7.231, 5.644], [2.048, 8.836, 11.798], [9.237, 6.753, 6.083], [3.765, 7.493, 10.038], [8.638, 3.799, 6.368], [2.546, 6.866, 9.068], [3.883, 5.871, 6.888], [1.753, 7.31, 6.17], [1.029, 7.604, 11.448], [6.179, 3.414, 12.518], [3.81, 9.8, 16.25], [9.83, 2.774, 5.867], [2.514, 5.866, 5.992], [5.71, 3.415, 8.341], [1.314, 3.83, 14.236], [6.047, 6.287, 16.765], [7.04, 8.724, 6.167], [4.725, 3.209, 13.071], [1.307, 8.338, 14.602], [8.46, 1.379, 8.348], [5.163, 3.818, 9.84], [8.944, 9.085, 14.299], [4.424, 7.41, 6.913], [8.531, 8.3, 11.354], [5.634, 8.903, 5.362], [6.897, 6.554, 13.049], [10.501, 3.635, 15.112], [9.16, 6.843, 7.706], [8.917, 5.226, 5.655], [3.701, 1.41, 9.909], [7.876, 7.564, 10.055], [3.354, 1.25, 6.844], [6.888, 8.104, 7.688], [10.12, 8.339, 11.167], [7.098, 3.296, 6.071], [4.581, 2.198, 6.332], [8.854, 0.055, 7.498], [4.117, 8.405, 14.082], [7.312, 2.352, 13.065], [1.863, 7.658, 7.79], [8.35, 7.063, 12.429], [3.57, 6.117, 12.357], [4.932, 8.941, 15.352], [8.114, 7.74, 5.42], [9.66, 1.29, 22.377], [6.954, 1.04, 17.113], [2.843, 6.233, 15.785], [6.851, 1.288, 22.428], [9.661, 4.793, 22.375], [0.425, 1.599, 18.412], [1.921, 3.039, 20.616], [4.416, 8.289, 22.378], [6.277, 9.815, 15.19], [8.385, 1.263, 18.752], [2.789, 6.311, 17.79], [0.455, 10.037, 22.004], [0.873, 6.442, 17.96], [2.072, 2.56, 17.624], [4.411, 1.295, 22.373], [8.704, 4.823, 18.74], [8.288, 1.29, 20.905], [3.13, 1.15, 18.633], [4.452, 6.538, 20.419], [3.277, 8.203, 18.66], [9.667, 8.291, 22.378], [3.537, 3.146, 16.239], [7.093, 7.082, 14.541], [4.408, 4.793, 22.379], [6.85, 4.788, 22.429], [4.446, 3.046, 20.419], [5.204, 3.577, 17.087], [5.705, 6.539, 22.004], [7.849, 8.574, 15.988], [3.04, 4.79, 20.903], [1.902, 9.987, 15.586], [9.442, 3.013, 18.281], [7.683, 3.492, 14.938], [7.171, 3.04, 20.615], [0.458, 6.539, 22.0], [6.125, 2.29, 15.623], [8.644, 10.33, 16.664], [5.247, 7.625, 16.27], [5.728, 2.111, 18.211], [9.697, 3.038, 20.421], [2.718, 6.996, 13.986], [4.207, 9.949, 18.376], [8.288, 4.79, 20.904], [9.91, 10.227, 18.304], [9.7, 10.038, 20.42], [1.601, 4.79, 22.426], [6.064, 9.88, 17.834], [9.445, 6.641, 18.179], [1.601, 1.288, 22.432], [6.857, 8.291, 22.43], [7.174, 10.038, 20.612], [5.7, 3.04, 22.002], [9.519, 2.372, 14.633], [5.206, 0.822, 9.974], [7.176, 6.541, 20.618], [5.708, 10.038, 22.003], [1.924, 10.04, 20.616], [4.451, 10.036, 20.421], [9.517, 7.453, 16.285], [9.701, 6.541, 20.418], [0.313, 3.607, 16.755], [3.043, 8.291, 20.904], [3.037, 1.29, 20.905], [0.953, 9.622, 17.244], [6.401, 4.905, 15.893], [1.927, 6.541, 20.61], [2.719, 4.395, 18.5], [0.451, 3.038, 22.004], [4.973, 5.56, 17.745], [8.293, 8.29, 20.906], [1.608, 8.288, 22.427], [8.907, 8.473, 18.767], [2.612, 0.326, 13.602], [7.259, 1.157, 10.478], [1.753, 1.443, 15.87], [8.156, 2.871, 16.785], [7.378, 6.925, 17.35], [9.896, 7.059, 14.257], [9.075, 0.506, 13.415], [2.985, 2.501, 14.207], [0.364, 0.371, 12.364], [9.363, 4.832, 14.884]]}, "run_times": ["melt and quench of 2 cells with the learned potential PET-MAD, 64 runs (154 atoms): 2,004 to 4,438 s each on 4 vCPUs (AMD EPYC, Intel Xeon).", "r²SCAN relaxation, 128 runs (154 atoms): 98 to 738 s each on 16 vCPUs (AMD EPYC, Intel Xeon).", "HSE06 single point, 4 runs (154 atoms): 364 to 607 s each on 16 vCPUs (AMD EPYC)."]}